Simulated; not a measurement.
{"formula": "SrCa2Ga", "space_group": "Pnma", "property": "magnetic ground state among collinear orders", "method": {"name": "r²SCAN", "program": "dft", "known_error": "On metals with no moment on V to Ni or in an f shell in our tests, it told rightly whether a magnet has a net moment or is an antiferromagnet in 4 of 7, gave moments to 7 of 18 that have no magnetic order, and made weak magnets' moments several times too large. Its competing phases and elements may have used any of our builds. Put on one zero, their energies agreed within 0.13 meV per atom in nine of ten, but about one magnetic run in fifty ended in another state."}, "notes": ["The moments are spins alone, and a site's is that within a sphere whose radius is about 0.4 of its atom's shortest bond.", "The polarisation is averaged over about 0.1 eV."], "caution": "Some of these results are doubtful; see the notes after them.", "structure": {"cell": {"a": 9.002, "b": 9.539, "c": 6.677}, "sites": [["Sr", "4c", 0.033, 0.25, 0.1023], ["Ca", "8d", 0.1683, 0.0599, 0.6293], ["Ga", "4c", 0.3768, 0.25, 0.922]], "relaxed_in": "r²SCAN", "starting_structure": "a calculated one from the Alexandria database"}, "values": {"magnetic_order": "ferromagnetic", "kind_of_order_is_decided_in_this_method": false, "net_moment_μB_per_formula_unit": 0.96, "magnetisation_T": 0.078, "site_moments_μB": {"Sr": 0.1, "Ca": 0.08, "Ga": -0.06}, "spin_polarisation_at_fermi_level_percent": 89, "list_of_orders": [{"order": "parallel spins", "energy_meV_per_magnetic_atom": 0}, {"order": "no moments", "energy_meV_per_magnetic_atom": 18.2}]}, "ground_state": {"method": "r²SCAN", "program": "dft", "energy_above_hull_meV_per_atom": 30}, "notes_on_the_results": {"notes": ["A rougher run with slight opposed spins ended close enough in energy to parallel spins that those may not be the lowest, so the kind of order isn't decided.", "By their coarse meshes of k-points, the list's energies can be several meV off.", "DFT often gives a metal weak moments that the real one lacks, so this one's may not be real.", "This is the lowest state found from seven collinear starts. The list's distances and energies, per Sr or Ca or Ga atom, are from rougher runs with fewer k-points, on the structure relaxed from parallel spins. With the two compared states relaxed and with the full k-points, the best other state lies 17.2 meV per Sr or Ca or Ga atom higher. One rougher run, whose opposed spins are slight within the atomic spheres, ended 4.2 meV per Sr or Ca or Ga atom above parallel spins, and isn't counted among the other states. So parallel spins may lead by less or not at all."]}}